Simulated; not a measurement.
{"fragment": "SiH", "formula": "SiH", "face": "Ir(100)", "about": "Part of a network of reactions for the thermal atomic layer deposition of Ir on itself. The slab was cut from the crystal at rev-vdW-DF2's lattice (a = 3.859 Å), and is 7.7 Å thick, with its lowest 60% of atoms held. In rev-vdW-DF2 its surface energy is 22% above that of the lowest face that was tried, (111). In rev-vdW-DF2's tests of this slab with Cl, CO and an adatom, a finer k-mesh than the energies' moved an energy of adsorption by up to 0.009 eV (0.5%), a wider cell (where the site was the same) by 0.02 eV (0.9%), and more held layers by 0.06 eV (3.3%), where the percentages are of those energies' mean size. This face is as it was cut. A real clean Ir(100) takes on a denser, nearly hexagonal top layer, which many adsorbates undo, and which wasn't calculated.", "method": "Plane-wave PAW DFT. rev-vdW-DF2 made the structures and vibrations, from starts that learned potentials proposed, and r²SCAN+rVV10, optB88-vdW and RPBE are single points on those structures. optB88-vdW is close kin to rev-vdW-DF2, so their agreement shows little, and RPBE has no dispersion, so it binds large fragments too weakly. A star marks what is adsorbed. Each fragment is alone in its cell on a clean face, where a film that grows is crowded and rough. Energies are electronic, with no zero-point energy unless they say so. The slab is Ir80, with its lowest 48 atoms held, in a cell of 1.19 nm² by 25 Å, with a dipole correction. Its k-mesh is 2×2 shifted for structures and 3×3 shifted for energies, which are extrapolated from a Gaussian smearing of 0.2 eV. Each energy had a search for lower electronic states. rev-vdW-DF2's also tested for a magnet, and the other methods have spin only where it found one. Free molecules and solids were relaxed in rev-vdW-DF2 too, in cells and meshes of their own, and each method has one cutoff for them and the slab. Atoms count as bonded within 1.22 times the sum of their covalent radii plus 0.1 Å, and hollows of different stacking aren't told apart. Wavenumbers are with the slab held still, so by the reduced mass the stretch of a bond to one of its atoms is too low, by up to about half where that atom is much the lighter.", "search": "The learned potential PET-MAD relaxed 32 starts, which were made by docking it at random sites. It then tried 16 changes to the lowest. Another learned potential relaxed 48 more starts. DFT relaxed 1 of the proposed structures.", "known_errors": ["Against 9 binding energies of H, O and small molecules on Ru, Rh and Ir, derived from measurements, the mean absolute error was 0.33 eV (29% of the mean size) in rev-vdW-DF2, 0.49 (43%) in r²SCAN+rVV10, 0.33 (29%) in optB88-vdW and 0.29 (25%) in RPBE. In rev-vdW-DF2, all of them were too strong. RPBE's error is mostly that of NH₃ and two alkanes, which it binds too weakly or not at all. In rev-vdW-DF2, 7 differences between them of over 0.2 eV (0.61 on average) were 25% off, and 100% had the right sign. So rev-vdW-DF2 missed our pass mark (0.2 eV and 25%, with differences under 50% off and 85% right in sign). Trends between faces are barely tested. No measured case had a halogen, a precursor or a large ligand, or was on Mo or a compound.", "A random 75 early fragments were searched again, about three times as hard and from another seed. In rev-vdW-DF2 that found a state over 0.1 eV lower (3% of a mean formation energy) in 6 of them, by at most 0.8 eV. The larger ones among them had had about 50 to 65 starts on PET-MAD, where later ones have 112."], "first_starts_that_became_something_else_on_PET-MAD": {"H* + Si*": 20}, "formation_energy_eV": {"reaction": "SiH4(g) → SiH* + 1.5 H2(g)", "rev-vdW-DF2": -2.98, "r²SCAN+rVV10": -3.31, "optB88-vdW": -2.81, "RPBE": -2.58, "range": "0.73 eV, 25% of their mean size (0.50 eV without RPBE)", "signs": "agree"}, "in_rev-vdW-DF2": {"bonded": "Si to 4 Ir", "bonds_to_the_slab_Å": {"Si1–Ir(s)": [2.44, 2.44, 2.44, 2.44]}, "own_bonds_Å": {"Si1–H2": 1.5}, "bader_charge_e": 0.85, "bader_charges_e": {"Si1": 1.45, "H2": -0.6}, "work_function_eV": {"clean": 5.81, "with_it": 5.66}, "d_band_centre_of_the_bonded_atoms_when_clean_eV": -2.02, "largest_move_of_a_slab_atom_Å": 0.04, "wavenumbers_cm-1": "243 244 351 528 533 2124", "structure_Å": "Si1 0.00 0.00 1.51; H2 0.00 0.00 3.00; Ir(s) -1.38 -1.38 0.04; Ir(s) -1.38 1.38 0.04; Ir(s) 1.38 -1.38 0.04; Ir(s) 1.38 1.38 0.04"}, "run_times": ["a search for a fragment's poses with the learned potential PET-MAD (82 atoms): 106 s on 16 vCPUs (AMD EPYC).", "relaxations with a learned potential, and not DFT (82 atoms): 8 s on one shared H100.", "rev-vdW-DF2 relaxation of a slab, 2 runs (80 to 82 atoms): 58 to 109 s each on 16 vCPUs (Intel Xeon).", "rev-vdW-DF2 single point on a slab, with a search for lower electronic states, 3 runs (80 to 82 atoms): 29 to 1,411 s each on 16 vCPUs (AMD EPYC, Intel Xeon).", "r²SCAN+rVV10 single point on a slab, with a search for lower electronic states, 2 runs (80 to 82 atoms): 193 to 506 s each on 16 vCPUs (AMD EPYC, Intel Xeon).", "optB88-vdW single point on a slab, with a search for lower electronic states, 2 runs (80 to 82 atoms): 49 to 201 s each on 16 vCPUs (AMD EPYC, Intel Xeon).", "RPBE single point on a slab, with a search for lower electronic states, 2 runs (80 to 82 atoms): 53 to 56 s each on 16 vCPUs (AMD EPYC).", "rev-vdW-DF2 force constants of an adsorbate by finite differences in the DFT code (82 atoms): 527 s on 16 vCPUs (Intel Xeon)."]}